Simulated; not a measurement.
{"formula": "CaCu2O3", "space_group": "Pmmn", "property": "phonon spectrum", "method": {"name": "harmonic phonons by finite displacements in r²SCAN", "program": "Our DFT code for the forces and phonopy 4.13 for the interpolation, with our own scripts for the force constants and sums", "known_error": "In our tests of r²SCAN on magnetic insulators, mostly with a U, the highest optical frequency at Γ, without any longitudinal shift, was typically 1% from the measured one and at worst 35% (17 crystals), and the entropy, which lacks the spins' part, up to 22% too low (4)."}, "notes": ["The force constants are from frozen waves at 12 distinct wavevectors, on a superlattice that is at least 10 Å across.", "Its magnetic state has less symmetry than its space group, as has any distortion that comes with it, which can split modes, and where it makes two kinds of one named point, the softer is listed.", "The LO–TO splitting is from Born charges and ε∞ found by perturbation theory in our DFT code with PBEsol+U, on the crystal as relaxed in PBEsol+U, with a U of 7 eV on Cu, so the longitudinal modes and the highest frequency are less sure than the rest.", "The optical frequencies at Γ are without the shift of the longitudinal modes.", "The sums over the modes are given whether or not the crystal survives to each temperature, and leave out anharmonicity, thermal expansion and the spins' part.", "An instability between the calculated wavevectors could be missed, as could a weak one to a uniform strain.", "The Debye temperature is that of a Debye spectrum with the same mean frequency, and can lie far from the usual one, which rests on the sound waves.", "The dispersion's lines are in the reciprocal axes of the conventional cell, and run from Γ up to the wave that doubles the primitive cell. A point with * is interpolated, which is least sure for the lowest branches, and can make a real mode imaginary. At ζ = 0 the longitudinal modes have their shift for that direction. The moments make some equivalent directions unlike. Each line is only one of those, and its indices don't say which.", "Wavevectors q are in the reciprocal axes of the conventional cell.", "The remaining notes are on the crystal's structure and ground state.", "r²SCAN can choose the wrong magnetic order, or give one to a crystal that really has none."], "caution": "The crystal's structure or ground state is in some doubt; see the notes after the results.", "structure": {"origin_choice": 2, "cell": {"a": 4.046, "b": 10.249, "c": 3.524}, "sites": [["Ca", "2a", 0.25, 0.25, 0.1164], ["Cu", "4e", 0.25, 0.5846, 0.377], ["O", "2b", 0.25, 0.75, 0.1526], ["O", "4e", 0.25, 0.0844, 0.5908]], "relaxed_in": "r²SCAN", "starting_structure": "a calculated one from the Materials Project"}, "values": {"has_imaginary_modes": false, "highest_frequency_cm-1": 675, "optical_frequencies_at_gamma_cm-1": [81, 95, 127, 129, 136, 155, 181, 181, 203, 209, 210, 225, 228, 240, 248, 288, 292, 297, 304, 389, 394, 394, 399, 439, 461, 494, 511, 514, 527, 548, 603, 606, 648], "highest_longitudinal_frequency_at_gamma_cm-1": 675, "frequencies_at_zone_boundary_cm-1": {"q = (0, 1/2, 0)": [32, 32, 68, 68, 90, 90, 133, 133, 182, 182, 185, 185, 214, 214, 230, 230, 240, 240, 293, 293, 308, 308, 393, 393, 394, 394, 449, 449, 504, 504, 531, 531, 576, 576, 662, 662], "q = (0, 0, 1/2)": [58, 78, 85, 90, 113, 115, 125, 125, 150, 170, 187, 199, 204, 210, 216, 235, 275, 289, 296, 330, 337, 350, 394, 394, 437, 438, 452, 457, 502, 504, 516, 532, 537, 561, 598, 623], "q = (0, 1/2, 1/2)": [77, 77, 91, 91, 97, 97, 132, 132, 174, 174, 186, 186, 207, 207, 216, 216, 289, 289, 305, 305, 350, 350, 394, 394, 442, 442, 446, 446, 510, 510, 516, 516, 550, 550, 614, 614], "q = (1/2, 0, 0)": [90, 92, 105, 105, 111, 112, 155, 156, 165, 165, 166, 171, 232, 235, 242, 244, 256, 258, 288, 290, 315, 315, 327, 329, 333, 335, 401, 404, 466, 467, 513, 515, 586, 586, 608, 609], "q = (1/2, 1/2, 0)": [98, 98, 100, 100, 115, 115, 146, 146, 163, 163, 166, 166, 242, 242, 246, 246, 267, 267, 279, 279, 312, 312, 325, 325, 335, 335, 404, 404, 459, 459, 530, 530, 569, 569, 617, 617], "q = (1/2, 1/2, 1/2)": [99, 99, 136, 136, 155, 155, 156, 156, 203, 203, 206, 206, 240, 240, 275, 275, 278, 278, 298, 298, 315, 315, 329, 329, 330, 330, 415, 415, 457, 457, 533, 533, 543, 543, 605, 605], "q = (1/2, 0, 1/2)": [100, 101, 122, 123, 165, 167, 180, 180, 181, 181, 199, 203, 241, 247, 272, 276, 285, 285, 291, 291, 317, 317, 328, 328, 329, 330, 413, 417, 462, 462, 515, 517, 557, 557, 602, 603]}, "dispersion_cm-1": {"(ζ, 0, 0)": {"ζ = 0": [0, 0, 0, 81, 95, 127, 129, 136, 155, 181, 181, 203, 209, 210, 225, 228, 240, 248, 287, 292, 297, 304, 389, 394, 399, 439, 461, 466, 511, 514, 514, 527, 548, 603, 606, 648], "ζ = 1/4*": [38, 59, 76, 91, 113, 117, 138, 138, 168, 177, 178, 182, 182, 225, 227, 248, 259, 278, 284, 287, 296, 307, 359, 365, 366, 393, 421, 426, 488, 493, 516, 529, 572, 592, 608, 627], "ζ = 1/2": [90, 92, 105, 105, 111, 112, 155, 156, 165, 165, 166, 171, 232, 235, 242, 244, 256, 258, 288, 290, 315, 315, 327, 329, 333, 335, 401, 404, 466, 467, 513, 515, 586, 586, 608, 609]}, "(0, ζ, 0)": {"ζ = 0": [0, 0, 0, 81, 98, 127, 129, 136, 155, 181, 181, 203, 210, 225, 227, 228, 240, 248, 287, 292, 297, 320, 389, 394, 394, 399, 439, 461, 494, 511, 514, 547, 548, 603, 648, 675], "ζ = 1/4*": [17, 32, 34, 72, 100, 114, 118, 145, 160, 181, 189, 201, 203, 223, 225, 234, 237, 246, 290, 296, 298, 316, 390, 394, 394, 397, 442, 457, 498, 509, 519, 542, 557, 595, 653, 671], "ζ = 1/2": [32, 32, 68, 68, 90, 90, 133, 133, 182, 182, 185, 185, 214, 214, 230, 230, 240, 240, 293, 293, 308, 308, 393, 393, 394, 394, 449, 449, 504, 504, 531, 531, 576, 576, 662, 662]}, "(0, 0, ζ)": {"ζ = 0": [0, 0, 0, 81, 95, 127, 129, 136, 157, 181, 181, 209, 210, 212, 225, 228, 240, 248, 287, 297, 304, 322, 394, 394, 399, 439, 461, 472, 494, 511, 514, 527, 548, 606, 610, 648], "ζ = 1/4*": [43, 45, 73, 79, 94, 127, 128, 133, 136, 183, 195, 206, 207, 211, 228, 235, 239, 286, 287, 314, 322, 345, 396, 400, 420, 440, 462, 465, 496, 502, 513, 527, 540, 586, 603, 626], "ζ = 1/2": [58, 78, 85, 90, 113, 115, 125, 125, 150, 170, 187, 199, 204, 210, 216, 235, 275, 289, 296, 330, 337, 350, 394, 394, 437, 438, 452, 457, 502, 504, 516, 532, 537, 561, 598, 623]}}, "density_of_states": {"bin_width_cm-1": 40, "percent_of_modes": [1, 4, 8, 9, 10, 8, 8, 10, 7, 4, 6, 4, 5, 6, 3, 5, 0]}, "mean_frequency_cm-1": 306, "mean_frequency_by_element_cm-1": {"Ca": 224, "Cu": 210, "O": 397}, "debye_temperature_of_the_mean_frequency_K": 587, "widest_gap_cm-1": 0, "zero_point_energy_meV_per_atom": 56.9, "vibrational_free_energy_meV_per_atom": {"50 K": 57, "100 K": 55, "200 K": 44, "298 K": 26, "600 K": -70, "1000 K": -253}, "vibrational_entropy_J_per_K_mol_atoms": {"50 K": 1.5, "100 K": 5.6, "200 K": 14.6, "298 K": 22.0, "600 K": 37.6, "1000 K": 49.9}, "isochoric_heat_capacity_J_per_K_mol_atoms": {"50 K": 3.3, "100 K": 9.1, "200 K": 16.8, "298 K": 20.3, "600 K": 23.6, "1000 K": 24.4}, "isochoric_specific_heat_at_298_K_J_per_g_K": 0.567, "mean_on_site_force_constant_N_per_m": {"Ca": 141, "Cu": 229, "O": 169}, "rms_displacement_along_one_axis_at_298_K_Å": {"Ca": 0.098, "Cu": 0.092, "O": 0.102}, "rms_displacement_along_one_axis_at_0_K_Å": {"Ca": 0.049, "Cu": 0.042, "O": 0.059}, "rms_displacement_by_axis_at_298_K_Å": {"Ca": {"a": 0.089, "b": 0.105, "c": 0.1}, "Cu": {"a": 0.074, "b": 0.088, "c": 0.109}, "O": {"a": 0.085, "b": 0.094, "c": 0.123}}}, "ground_state": {"method": "r²SCAN", "program": "our DFT code", "energy_above_hull_meV_per_atom": 36, "magnetic_order": "antiferromagnetic"}, "notes_on_the_results": {"notes": ["The zone's boundary is listed only where a wave doubles the cell. The softest mode there has 57% of its kinetic energy on Cu, 25% on O and 18% on Ca, and moves the atoms mostly along c. O moves furthest.", "The spectrum has no gap wider than 6 cm⁻¹.", "The forces are those of its calculated antiferromagnetic order at 0 K.", "The remaining notes are on the crystal's structure and ground state.", "An estimate puts this formula's other structure higher. It rests on a stored DFT result in VASP's r²SCAN, shifted by a fit to the scale of our DFT code's r²SCAN. Only the shift depends on a structure that a learned potential relaxed.", "Without a U, the gap in r²SCAN of a compound with moments on an open d shell can be several times too narrow."]}, "run_times": {"this_property": ["Our DFT code, r²SCAN single point, 129 runs (spin-polarised): from 20 s (24 atoms, 96 k-points) to 3.1 min (48 atoms, 48 k-points) on 16 vCPUs, summing to 2.6 h.", "Our DFT code, PBEsol+U single point, 4 runs (24 atoms, spin-polarised): from 10 s (18 k-points, light settings) to 20 s (40 k-points) on 4 vCPUs (AMD EPYC), summing to 62 s.", "Our DFT code, PBEsol+U single point (24 atoms, 144 k-points, spin-polarised): 17 s on 16 vCPUs (AMD EPYC).", "Our DFT code, PBEsol+U search for the lowest filling of the orbitals, 2 runs (24 atoms, 8 k-points, spin-polarised, light settings): 8 to 18 s each on 4 vCPUs (AMD EPYC).", "Our DFT code, PBEsol+U relaxation (24 atoms, 40 k-points, spin-polarised, 6 steps): 14 s on 16 vCPUs (AMD EPYC).", "Our DFT code, PBEsol+U single point with band energies, 3 runs (24 atoms, 144 k-points, spin-polarised): from 13 s (bands at 20 k-points) to 30 s (bands at 100 k-points) on 16 vCPUs (AMD EPYC), summing to 63 s.", "Our DFT code, PBEsol+U DFPT permittivity and Born charges with their ground state (24 atoms, 84 k-points, 128-point k-mesh for the field's response in a reduced basis, spin-polarised): 8.6 min on 16 vCPUs (AMD EPYC).", "phonopy, phonon spectrum and thermal properties from given force constants (12 atoms): 9 s on 4 vCPUs (Intel Xeon).", "phonopy, phonon density of states from given force constants (12 atoms): 4 s on 4 vCPUs (Intel Xeon).", "phonopy, phonon dispersion from given force constants (12 atoms): 1 s on 4 vCPUs (Intel Xeon).", "Together these used 44 vCPU-hours."]}}